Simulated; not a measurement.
{"formula": "CaAu2SnSe4", "space_group": "I222", "property": "one free layer's structure and bands, and the energy to peel it off the crystal", "method": {"name": "r²SCAN+rVV10, with HSE06 for the gap that is marked so", "program": "dft", "known_error": "In our tests its exfoliation energies lay within the wide scatter of measurements for three crystals and 35% under the one measurement for a fourth, the gaps of 11 monolayers were on average a fifth narrower than tunnelling spectra give on a substrate (which itself narrows them), and the ionisation energies of three dichalcogenides were within 0.15 eV of the usual values on a substrate, so that with the narrow gaps their affinities came out 0.4 to 0.6 eV too large, while wide-gap BN's ionisation energy was 1.5 eV too small. Those tests were all without HSE06."}, "notes": ["Energies are for each Å² that the layer has in the crystal.", "X lies along the layer's a, and Y along its b.", "The layer's other figures leave out spin–orbit coupling.", "The layer was relaxed with about 14 Å of vacuum between its images, keeping its symmetry, and wasn't tested for distortions or unstable vibrations. Its cell is converged to about 0.3% by its stress, with any steps made between relaxations in fixed cells.", "The space group and the ground state are the bulk crystal's, as are the sizes of the errors in the later notes, though their warnings about the method hold for the layer too.", "The remaining notes are on the crystal's structure and ground state.", "The gap in r²SCAN+rVV10 is typically 20 to 30% too narrow, by our tests."], "caution": "Some of these results are doubtful; see the notes after them.", "structure": {"free_layer": {"layer_group_in_its_standard_setting": "p222", "cell": {"a": 6.073, "b": 7.077, "gamma": 90.0}, "columns": ["element", "x", "y", "height_Å"], "atoms": [["Ca", 0.0, 0.0, 0.0], ["Au", 0.5, 0.247, 0.0], ["Au", 0.5, 0.753, 0.0], ["Sn", 0.0, 0.5, 0.0], ["Se", 0.2084, 0.2835, -1.63], ["Se", 0.7916, 0.7165, -1.63], ["Se", 0.2084, 0.7165, 1.63], ["Se", 0.7916, 0.2835, 1.63]], "relaxed_in": "r²SCAN+rVV10"}, "bulk_crystal": {"cell": {"a": 6.697, "b": 7.294, "c": 8.876}, "sites": [["Ca", "2a", 0, 0, 0], ["Au", "4h", 0.5, 0.2853, 0], ["Sn", "2d", 0, 0.5, 0], ["Se", "8k", 0.2111, 0.288, 0.8337]], "relaxed_in": "r²SCAN+rVV10", "starting_structure": "a calculated one from the Alexandria database"}}, "values": {"exfoliation_energy_meV_per_Å2": 21.9, "exfoliation_energy_meV_per_atom": 134, "layer_band_gap_eV": 2.52, "layer_gap_is_direct": false, "layer_least_direct_gap_eV": 2.74, "layer_valence_top_at": "X", "layer_conduction_bottom_at": "Γ", "layer_band_gap_hse06_eV": 3.16, "layer_band_gap_with_spin_orbit_eV": 2.37, "layer_ionisation_energy_eV": 6.32, "layer_electron_affinity_eV": 3.8, "layer_magnetic_order": "none", "layer_thickness_between_outermost_nuclei_Å": 3.26, "layer_strain_when_freed_percent": {"least": -9.3, "greatest": -3.0}, "layer_spacing_in_the_crystal_Å": 4.44, "shortest_contact_between_layers_Å": 3.33}, "ground_state": {"method": "r²SCAN+rVV10", "program": "dft", "energy_above_hull_meV_per_atom": 93, "magnetic_order": "none"}, "notes_on_the_results": {"notes": ["Where the edges lie is less sure than the gap, since other valleys may come close.", "In HSE06, by the DFT code, at the same positions and without spin–orbit coupling, the layer's gap is 3.16 eV, indirect by 0.19 eV. The crystal's gap in HSE06 is 1.79 eV.", "In the DFT code's r²SCAN+rVV10, the layer's gap is 2.37 eV with spin–orbit coupling and 2.52 eV without.", "The shortest contact between the crystal's layers is Au–Se, which may be partly a chemical bond, unlike those in the van der Waals crystals of our tests."]}, "run_times": {"this_property": ["r²SCAN+rVV10 single point, 11 runs (8 atoms): from 14 s to 29 s (both of those: 96 k-points) on 4 vCPUs (AMD EPYC), summing to 3.6 min.", "r²SCAN+rVV10 relaxation in a fixed cell, 9 runs (8 atoms, 16 k-points, cell with vacuum): from 24 s (4 steps) to 34 s (6 steps) on 4 vCPUs (AMD EPYC), summing to 4.6 min.", "r²SCAN+rVV10 single point with band energies, 4 runs (8 atoms, cell with vacuum): from 14 s (12 k-points, bands at 32 k-points) to 17 s (16 k-points, bands at 32 k-points) on 16 vCPUs (AMD EPYC), summing to 61 s.", "r²SCAN+rVV10 single point with band energies, 2 runs (8 atoms, bands at 13 k-points, cell with vacuum): 25 s (16 k-points) and 27 s (12 k-points) on 4 vCPUs (AMD EPYC).", "HSE06 single point with band energies (8 atoms, 18 k-points, bands at 3 k-points): 21 s on 32 vCPUs (AMD EPYC).", "HSE06 single point with band energies (8 atoms, 4×4×4 k-mesh, bands at 1 k-point): 19 s on 16 vCPUs (AMD EPYC).", "r²SCAN+rVV10+SOC single point with band energies, 2 runs (8 atoms, 12 k-points, cell with vacuum): 21 s (with a search for the band edges over many further k-points) and 25 s (bands at 12 k-points) on 16 vCPUs (AMD EPYC).", "Together these used 81 vCPU-minutes."]}}